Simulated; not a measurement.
{"formula": "Mg2Ir2Al", "space_group": "P4/mbm", "property": "optical response and colour of a metal", "method": {"name": "r²SCAN", "program": "dft", "known_error": "In our tests on 21 metals, its reflectance near 633 nm missed the measured one by 4 percentage points in the median, but by 19 to 28 in copper, TiN and AuAl₂, and in an earlier test by 38 in VN."}, "notes": ["The spectrum is that of independent particles, without local fields or spin–orbit coupling. The free electrons' damping isn't calculated, but taken as 0.1 eV. The transitions between bands are smeared by 0.1 eV, and their lifetimes, which would smooth peaks and dips, are left out.", "A reflectance is a flat surface's at normal incidence, and the colour is that of its mirror reflection in daylight. They and ε are means over polarisations. The film is free-standing and has that mean ε, and the sunlight is AM1.5G. The sphere is far smaller than the wavelength, and a value for a range is a mean over photon energy. The dip is the lowest clear local minimum from 390 to 750 nm, and its place is only rough.", "The lowest plasmon is taken as the first energy at which ε₁ rises through zero with an ε₂ under 2, or under 5 if that zero is sharp. The strongest peak of energy loss can lie far higher. Over 8 eV ε₁ often grazes zero, so the plasmon can be many eV wide, and another zero could have counted. Its energy hasn't been tested against measurement."], "values": {"unscreened_plasma_energy_of_free_electrons_eV": 4.02, "least_unscreened_plasma_energy_over_polarisations_eV": 2.62, "polarisation_of_plasmon_and_onset": "along c", "lowest_plasmon_eV": 14.59, "interband_onset_eV": 0.71, "reflectance_percent": {"450 nm": 48, "550 nm": 58, "633 nm": 54, "650 nm": 53}, "permittivity_at_633_nm": {"ε1": 12, "ε2": 20}, "dip_in_reflectance": {"wavelength_nm": 400, "reflectance_percent": 41}, "interband_ε2": {"0.5 eV": 0.09, "0.75 eV": 1.7, "1 eV": 6.4, "1.25 eV": 7.4, "1.5 eV": 7.7, "2 eV": 19, "3 eV": 12, "5 eV": 8.8}, "colour_CIELAB": {"L*": 80, "a*": -5, "b*": 8, "C*": 10}, "sunlight_absorbed_by_an_opaque_piece_percent": 50, "daylight_through_a_10_nm_film_percent": 23, "width_of_hyperbolic_range_eV": 0.46, "absorption_of_a_small_sphere_in_water_um2_per_um3": {"400 to 700 nm": 16, "700 to 1350 nm": 4.2}, "mean_interband_ε2_from_800_to_2500_nm": 4.9}, "structure": {"cell": {"a": 6.306, "c": 4.207}, "sites": [["Mg", "4g", 0.1658, 0.6658, 0], ["Ir", "4h", 0.3604, 0.8604, 0.5], ["Al", "2b", 0, 0, 0.5]], "relaxed_in": "r²SCAN", "starting_structure": "a calculated one from the Alexandria database"}, "ground_state": {"method": "r²SCAN", "program": "dft", "energy_above_hull_meV_per_atom": 84, "magnetic_order": "none"}, "notes_on_the_results": {"notes": ["The free electrons' plasma energy is 4.02 eV (2.6 across c and 5.9 along c). The plasmon is given for light polarised along c, where the crystal conducts best. That polarisation's ε₁ first rises through zero at 1.38 eV, but with an ε₂ of 10 that is too damped to count as a plasmon. The lowest zero that is sharp, or has little loss, is the plasmon at 14.59 eV. By axis, the lowest plasmons are: 0.55 eV across c and none under 8 eV (a zero at 1.38 eV is too damped) along c.", "Up to 8 eV, the mean ε₂ of the transitions between bands has local peaks of 19 at 2.2 eV and 17 at 3.6 eV. For light polarised along c, the ε₂ of the transitions between bands first reaches 1 at 0.71 eV. A clear window, in which it stays under 1 just above the plasmon, is looked for only where the plasmon lies under 5 eV.", "At 633 nm, by axis, ε is 23 + 15i across c and −11 + 28i along c. Depending on the polarisation, it reflects 48% across c and 67% along c, a contrast of 19 points.", "Between 0.5 and 5 eV, a small sphere of it in water absorbs with its most prominent peak at 2.92 eV, where its cross-section for each volume is 29 μm² per μm³ and ε is −2.1 + 4.9i for the polarisation that absorbs most. By 5 eV that cross-section has risen further, to 49. The sphere's plasmon needs ε₁ near −3.5 and a small ε₂.", "From 0.60 eV to 1.06 eV the crystal is hyperbolic: ε₁ is negative for one polarisation and positive for another, and in both larger in size than ε₂. The loss matters least at 0.72 eV, where ε is 11 + 3.0i across c and −47 + 10i along c. Its lower end is set by the positive ε₁, and just beyond it ε is 3.0 + 3.4i across c. Its upper end is set by the negative ε₁, and just beyond it ε is −9.4 + 9.7i along c."]}, "run_times": {"this_property": ["r²SCAN single point with independent-particle optics (10 atoms, 350 k-points, 175-point k-mesh for the optics, 131 bands, k·p interpolation between the k-points): 59 s on 4 vCPUs (Intel Xeon)."]}}